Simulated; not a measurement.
{"material": "amorphous Si₀.₅Y₀.₅O₁.₅N₀.₁₇ on GaN", "family": "amorphous insulators on GaN and silicon carbide", "design": {"channel": "GaN", "host": "Si", "guest": "Y", "share": 0.5, "nitrogen": 0.1}, "what": "one periodic stack of amorphous Si₀.₅Y₀.₅O₁.₅N₀.₁₇ and GaN(0001), with two interfaces", "formula": "Ga120Y22H18N128O74Si22", "method": "Quenched from the melt with the learned potential PET-MAD, and partly relaxed in r²SCAN with the channel's inner planes held. The barriers use this stack's line-up, HSE06 edges for the channel, and dielectric-dependent PBE0 edges for the vibrating glass. The channel is two mirrored halves, whose backs are capped with hydrogen and face each other across a gap.", "check_against_measurements": {"summary": "Barriers for holes were compared with 18 photoemission values from three groups, mostly of simple oxides on GaN. A change of insulator within one group's values was 0.63 eV off, against 1.03 eV for predicting no change, but among the metal oxides alone it was hardly better than predicting no change. Barriers for electrons failed the same check (1.6 eV off, no better than no change), and oxynitrides, the interface's own dipole and the other properties are unchecked.", "properties": {"barrier for holes": {"bar": "missed, with an error in a change of 0.63 eV, where 0.5 was allowed and predicting no change gives 1.03", "least_change_taken_as_resolved": "0.65 eV"}}, "failed": {"barrier for electrons": "an error in a change of 1.63 eV, against a bar of 0.50 and 1.60 for predicting no change"}}, "known_limit": "Against 12 measured cases on GaN and SiC, ten of this method's conduction edges were within about 0.8 eV, as often high as low. MgO's was about 3 eV too low, and that of an oxide of Al and Ti 1.5 eV too high. So a change in the barrier for electrons between insulators was no better than predicting none.", "caveats": ["By our own rule, a cell is partly crystallised if its cations' strongest Bragg peak is over half a perfect crystal's. Glassy ones have 0.15 to 0.4 of it, and some lie between.", "The hybrid's gaps of these glasses can miss those of real films by about 2 eV either way. Silica's is 9.9 eV against a measured 8.9 (Afanas'ev and Stesmans, 2000), and MgO's barriers on GaN are 2.3 eV for holes and 0.1 for electrons, against a measured 1.2 and 2.8 (Supardan and colleagues, 2019)."], "against_photoemission": "This very pair wasn't compared. In the check's SiO₂ on GaN, the barrier for holes is within 0.1 eV of the median of 2 series of measurements (whose values span 1.2 eV). Nitrogen moves the valence edge, and this design may miss by another amount.", "quench_ps": 13.8, "partly_crystallised": false, "strongest_bragg_peak_of_the_cations": 0.229, "barriers_ev": {"electrons": 2.509, "holes": 0.834}, "r2scan_gap_at_one_k_point_ev": 1.486, "largest_force_left_ev_angstrom": 0.091, "structure_from_learned_potential": {"lattice_angstrom": [[9.567, 5.524, 0.0], [-9.567, 5.524, 0.0], [0.0, 0.0, 46.672]], "sites_fractional": [["Ga", 0.0021, 0.4971, 0.6015], ["Ga", 0.1701, 0.8335, 0.6008], ["Ga", 0.0008, 0.9942, 0.5961], ["Ga", 0.1672, 0.3324, 0.6002], ["Ga", 0.3355, 0.6629, 0.6053], ["Ga", 0.3307, 0.1665, 0.6053], ["Ga", 0.5042, 0.5011, 0.6013], ["Ga", 0.6686, 0.8322, 0.6011], ["Ga", 0.4994, 0.9998, 0.6018], ["Ga", 0.6684, 0.3309, 0.599], ["Ga", 0.8343, 0.664, 0.5959], ["Ga", 0.8357, 0.1623, 0.6019], ["N", 0.1696, 0.6647, 0.5895], ["N", 0.3322, 0.0019, 0.5882], ["N", 0.1675, 0.1654, 0.5871], ["N", 0.3358, 0.5001, 0.5879], ["N", 0.4983, 0.8305, 0.5888], ["N", 0.4996, 0.33, 0.5884], ["N", 0.6692, 0.6669, 0.5861], ["N", 0.8339, 0.9976, 0.5863], ["N", 0.6696, 0.1647, 0.5875], ["N", 0.8366, 0.4966, 0.5862], ["N", 0.0042, 0.8276, 0.5847], ["N", 0.9995, 0.332, 0.5877], ["Ga", 0.1678, 0.6665, 0.5464], ["Ga", 0.3334, 0.0013, 0.5462], ["Ga", 0.1684, 0.1675, 0.5454], ["Ga", 0.334, 0.501, 0.5461], ["Ga", 0.499, 0.8326, 0.5465], ["Ga", 0.4989, 0.3324, 0.5461], ["Ga", 0.666, 0.6669, 0.5447], ["Ga", 0.8324, 0.9998, 0.5449], ["Ga", 0.667, 0.1658, 0.5456], ["Ga", 0.834, 0.4988, 0.5446], ["Ga", 0.0014, 0.8327, 0.5438], ["Ga", 0.9996, 0.3328, 0.5457], ["N", 0.0, 0.5, 0.5318], ["N", 0.1667, 0.8333, 0.5318], ["N", 0.0, 0.0, 0.5318], ["N", 0.1667, 0.3333, 0.5318], ["N", 0.3333, 0.6667, 0.5318], ["N", 0.3333, 0.1667, 0.5318], ["N", 0.5, 0.5, 0.5318], ["N", 0.6667, 0.8333, 0.5318], ["N", 0.5, 0.0, 0.5318], ["N", 0.6667, 0.3333, 0.5318], ["N", 0.8333, 0.6667, 0.5318], ["N", 0.8333, 0.1667, 0.5318], ["Ga", 0.0, 0.5, 0.4899], ["Ga", 0.1667, 0.8333, 0.4899], ["Ga", 0.0, 0.0, 0.4899], ["Ga", 0.1667, 0.3333, 0.4899], ["Ga", 0.3333, 0.6667, 0.4899], ["Ga", 0.3333, 0.1667, 0.4899], ["Ga", 0.5, 0.5, 0.4899], ["Ga", 0.6667, 0.8333, 0.4899], ["Ga", 0.5, 0.0, 0.4899], ["Ga", 0.6667, 0.3333, 0.4899], ["Ga", 0.8333, 0.6667, 0.4899], ["Ga", 0.8333, 0.1667, 0.4899], ["N", 0.1667, 0.6667, 0.4762], ["N", 0.3333, 1.0, 0.4762], ["N", 0.1667, 0.1667, 0.4762], ["N", 0.3333, 0.5, 0.4762], ["N", 0.5, 0.8333, 0.4762], ["N", 0.5, 0.3333, 0.4762], ["N", 0.6667, 0.6667, 0.4762], ["N", 0.8333, 1.0, 0.4762], ["N", 0.6667, 0.1667, 0.4762], ["N", 0.8333, 0.5, 0.4762], ["N", 0.0, 0.8333, 0.4762], ["N", 1.0, 0.3333, 0.4762], ["Ga", 0.1667, 0.6667, 0.4342], ["Ga", 0.3333, 1.0, 0.4342], ["Ga", 0.1667, 0.1667, 0.4342], ["Ga", 0.3333, 0.5, 0.4342], ["Ga", 0.5, 0.8333, 0.4342], ["Ga", 0.5, 0.3333, 0.4342], ["Ga", 0.6667, 0.6667, 0.4342], ["Ga", 0.8333, 1.0, 0.4342], ["Ga", 0.6667, 0.1667, 0.4342], ["Ga", 0.8333, 0.5, 0.4342], ["Ga", 0.0, 0.8333, 0.4342], ["Ga", 1.0, 0.3333, 0.4342], ["N", 0.0, 0.5, 0.4205], ["N", 0.1667, 0.8333, 0.4205], ["N", 0.0, 0.0, 0.4205], ["N", 0.1667, 0.3333, 0.4205], ["N", 0.3333, 0.6667, 0.4205], ["N", 0.3333, 0.1667, 0.4205], ["N", 0.5, 0.5, 0.4205], ["N", 0.6667, 0.8333, 0.4205], ["N", 0.5, 0.0, 0.4205], ["N", 0.6667, 0.3333, 0.4205], ["N", 0.8333, 0.6667, 0.4205], ["N", 0.8333, 0.1667, 0.4205], ["Ga", 0.0, 0.5, 0.3786], ["Ga", 0.1667, 0.8333, 0.3786], ["Ga", 0.0, 0.0, 0.3786], ["Ga", 0.1667, 0.3333, 0.3786], ["Ga", 0.3333, 0.6667, 0.3786], ["Ga", 0.3333, 0.1667, 0.3786], ["Ga", 0.5, 0.5, 0.3786], ["Ga", 0.6667, 0.8333, 0.3786], ["Ga", 0.5, 0.0, 0.3786], ["Ga", 0.6667, 0.3333, 0.3786], ["Ga", 0.8333, 0.6667, 0.3786], ["Ga", 0.8333, 0.1667, 0.3786], ["N", 0.1667, 0.6667, 0.3649], ["N", 0.3333, 1.0, 0.3649], ["N", 0.1667, 0.1667, 0.3649], ["N", 0.3333, 0.5, 0.3649], ["N", 0.5, 0.8333, 0.3649], ["N", 0.5, 0.3333, 0.3649], ["N", 0.6667, 0.6667, 0.3649], ["N", 0.8333, 1.0, 0.3649], ["N", 0.6667, 0.1667, 0.3649], ["N", 0.8333, 0.5, 0.3649], ["N", 0.0, 0.8333, 0.3649], ["N", 1.0, 0.3333, 0.3649], ["H", 0.3333, 1.0, 0.343], ["H", 0.1667, 0.1667, 0.343], ["H", 0.3333, 0.5, 0.343], ["H", 0.5, 0.8333, 0.343], ["H", 0.6667, 0.6667, 0.343], ["H", 0.6667, 0.1667, 0.343], ["H", 0.8333, 0.5, 0.343], ["H", 0.0, 0.8333, 0.343], ["H", 1.0, 0.3333, 0.343], ["Ga", 0.9981, 0.4951, 0.9995], ["Ga", 0.1685, 0.8333, 0.9983], ["Ga", 0.9901, 0.9953, 0.9973], ["Ga", 0.1621, 0.3294, 0.9993], ["Ga", 0.3348, 0.6636, 0.0028], ["Ga", 0.3296, 0.1614, 0.0007], ["Ga", 0.4991, 0.4967, 0.0013], ["Ga", 0.6675, 0.8339, 0.0019], ["Ga", 0.4961, 0.9974, 0.0], ["Ga", 0.667, 0.333, 0.0032], ["Ga", 0.8363, 0.666, 0.0004], ["Ga", 0.8289, 0.1677, 0.0019], ["N", 0.1651, 0.6633, 0.0125], ["N", 0.3299, 0.9965, 0.0144], ["N", 0.1593, 0.1602, 0.0122], ["N", 0.3305, 0.494, 0.0142], ["N", 0.5011, 0.8332, 0.0145], ["N", 0.4977, 0.3313, 0.0142], ["N", 0.6685, 0.6657, 0.0135], ["N", 0.831, 0.9995, 0.014], ["N", 0.6599, 0.1638, 0.015], ["N", 0.8355, 0.4999, 0.0146], ["N", 0.0008, 0.8347, 0.0123], ["N", 0.0008, 0.3341, 0.0144], ["Ga", 0.1658, 0.6664, 0.0553], ["Ga", 0.3329, 0.9993, 0.0557], ["Ga", 0.165, 0.1654, 0.0548], ["Ga", 0.3324, 0.4984, 0.056], ["Ga", 0.5006, 0.8342, 0.0562], ["Ga", 0.4993, 0.3328, 0.0561], ["Ga", 0.6673, 0.6665, 0.0558], ["Ga", 0.834, 0.0001, 0.0558], ["Ga", 0.6655, 0.1657, 0.0563], ["Ga", 0.8344, 0.5004, 0.0562], ["Ga", 0.001, 0.8345, 0.0548], ["Ga", 0.0008, 0.3342, 0.0558], ["N", 0.0, 0.5, 0.0694], ["N", 0.1667, 0.8333, 0.0694], ["N", 0.0, 0.0, 0.0694], ["N", 0.1667, 0.3333, 0.0694], ["N", 0.3333, 0.6667, 0.0694], ["N", 0.3333, 0.1667, 0.0694], ["N", 0.5, 0.5, 0.0694], ["N", 0.6667, 0.8333, 0.0694], ["N", 0.5, 0.0, 0.0694], ["N", 0.6667, 0.3333, 0.0694], ["N", 0.8333, 0.6667, 0.0694], ["N", 0.8333, 0.1667, 0.0694], ["Ga", 0.0, 0.5, 0.1113], ["Ga", 0.1667, 0.8333, 0.1113], ["Ga", 0.0, 0.0, 0.1113], ["Ga", 0.1667, 0.3333, 0.1113], ["Ga", 0.3333, 0.6667, 0.1113], ["Ga", 0.3333, 0.1667, 0.1113], ["Ga", 0.5, 0.5, 0.1113], ["Ga", 0.6667, 0.8333, 0.1113], ["Ga", 0.5, 0.0, 0.1113], ["Ga", 0.6667, 0.3333, 0.1113], ["Ga", 0.8333, 0.6667, 0.1113], ["Ga", 0.8333, 0.1667, 0.1113], ["N", 0.1667, 0.6667, 0.125], ["N", 0.3333, 1.0, 0.125], ["N", 0.1667, 0.1667, 0.125], ["N", 0.3333, 0.5, 0.125], ["N", 0.5, 0.8333, 0.125], ["N", 0.5, 0.3333, 0.125], ["N", 0.6667, 0.6667, 0.125], ["N", 0.8333, 1.0, 0.125], ["N", 0.6667, 0.1667, 0.125], ["N", 0.8333, 0.5, 0.125], ["N", 0.0, 0.8333, 0.125], ["N", 1.0, 0.3333, 0.125], ["Ga", 0.1667, 0.6667, 0.1669], ["Ga", 0.3333, 1.0, 0.1669], ["Ga", 0.1667, 0.1667, 0.1669], ["Ga", 0.3333, 0.5, 0.1669], ["Ga", 0.5, 0.8333, 0.1669], ["Ga", 0.5, 0.3333, 0.1669], ["Ga", 0.6667, 0.6667, 0.1669], ["Ga", 0.8333, 1.0, 0.1669], ["Ga", 0.6667, 0.1667, 0.1669], ["Ga", 0.8333, 0.5, 0.1669], ["Ga", 0.0, 0.8333, 0.1669], ["Ga", 1.0, 0.3333, 0.1669], ["N", 0.0, 0.5, 0.1807], ["N", 0.1667, 0.8333, 0.1807], ["N", 0.0, 0.0, 0.1807], ["N", 0.1667, 0.3333, 0.1807], ["N", 0.3333, 0.6667, 0.1807], ["N", 0.3333, 0.1667, 0.1807], ["N", 0.5, 0.5, 0.1807], ["N", 0.6667, 0.8333, 0.1807], ["N", 0.5, 0.0, 0.1807], ["N", 0.6667, 0.3333, 0.1807], ["N", 0.8333, 0.6667, 0.1807], ["N", 0.8333, 0.1667, 0.1807], ["Ga", 0.0, 0.5, 0.2226], ["Ga", 0.1667, 0.8333, 0.2226], ["Ga", 0.0, 0.0, 0.2226], ["Ga", 0.1667, 0.3333, 0.2226], ["Ga", 0.3333, 0.6667, 0.2226], ["Ga", 0.3333, 0.1667, 0.2226], ["Ga", 0.5, 0.5, 0.2226], ["Ga", 0.6667, 0.8333, 0.2226], ["Ga", 0.5, 0.0, 0.2226], ["Ga", 0.6667, 0.3333, 0.2226], ["Ga", 0.8333, 0.6667, 0.2226], ["Ga", 0.8333, 0.1667, 0.2226], ["N", 0.1667, 0.6667, 0.2363], ["N", 0.3333, 1.0, 0.2363], ["N", 0.1667, 0.1667, 0.2363], ["N", 0.3333, 0.5, 0.2363], ["N", 0.5, 0.8333, 0.2363], ["N", 0.5, 0.3333, 0.2363], ["N", 0.6667, 0.6667, 0.2363], ["N", 0.8333, 1.0, 0.2363], ["N", 0.6667, 0.1667, 0.2363], ["N", 0.8333, 0.5, 0.2363], ["N", 0.0, 0.8333, 0.2363], ["N", 1.0, 0.3333, 0.2363], ["H", 0.3333, 1.0, 0.2582], ["H", 0.1667, 0.1667, 0.2582], ["H", 0.3333, 0.5, 0.2582], ["H", 0.5, 0.8333, 0.2582], ["H", 0.6667, 0.6667, 0.2582], ["H", 0.6667, 0.1667, 0.2582], ["H", 0.8333, 0.5, 0.2582], ["H", 0.0, 0.8333, 0.2582], ["H", 1.0, 0.3333, 0.2582], ["Y", 0.8549, 0.978, 0.6652], ["O", 0.1431, 0.4313, 0.7813], ["O", 0.9567, 0.9891, 0.8683], ["O", 0.3402, 0.42, 0.8075], ["Y", 0.7926, 0.6648, 0.7145], ["O", 0.5474, 0.9192, 0.686], ["O", 0.4832, 0.2361, 0.751], ["O", 0.8571, 0.6452, 0.9607], ["O", 0.7032, 0.0848, 0.866], ["O", 0.6592, 0.8081, 0.9592], ["Y", 0.5212, 0.1821, 0.9379], ["Si", 0.8465, 0.5046, 0.6526], ["N", 0.8124, 0.7928, 0.9118], ["N", 0.1383, 0.4177, 0.8423], ["Y", 0.0996, 0.6266, 0.8651], ["O", 0.1985, 0.5278, 0.8941], ["Si", 0.4041, 0.7306, 0.741], ["O", 0.6782, 0.8282, 0.64], ["Si", 0.2151, 0.2486, 0.6595], ["O", 0.8234, 0.1869, 0.9646], ["O", 0.7068, 0.816, 0.702], ["O", 0.3864, 0.6521, 0.7104], ["O", 0.3784, 0.6762, 0.9635], ["Si", 0.1092, 0.6804, 0.735], ["O", 0.9993, 0.8515, 0.7985], ["Si", 0.8286, 0.4944, 0.9495], ["N", 0.2313, 0.0167, 0.773], ["O", 0.2699, 0.7473, 0.7483], ["O", 0.5141, 0.7808, 0.845], ["O", 0.6844, 0.3647, 0.9627], ["Y", 0.5195, 0.6761, 0.6685], ["O", 0.5614, 0.8739, 0.7416], ["Si", 0.6805, 0.0686, 0.9002], ["O", 0.8017, 0.5095, 0.6848], ["Y", 0.1996, 0.9579, 0.8202], ["Y", 0.4333, 0.2991, 0.8414], ["O", 0.3457, 0.1739, 0.9617], ["O", 0.1556, 0.3289, 0.6394], ["O", 0.3222, 0.3766, 0.6808], ["Si", 0.4643, 0.5453, 0.7878], ["O", 0.8764, 0.6566, 0.6369], ["O", 0.5298, 0.1937, 0.6865], ["O", 0.2888, 0.0258, 0.7163], ["Si", 0.8024, 0.9073, 0.9349], ["O", 0.9355, 0.2298, 0.7554], ["O", 0.1484, 0.8386, 0.6424], ["Y", 0.879, 0.062, 0.7866], ["O", 0.9688, 0.7556, 0.874], ["O", 0.2458, 0.811, 0.8412], ["O", 0.7929, 0.0737, 0.7058], ["Si", 0.3171, 0.1203, 0.7445], ["O", 0.4115, 0.6264, 0.7658], ["Si", 0.9953, 0.8152, 0.6506], ["O", 0.4634, 0.1187, 0.8346], ["O", 0.589, 0.6495, 0.8082], ["Y", 0.2797, 0.2736, 0.9309], ["O", 0.8103, 0.4976, 0.9142], ["Y", 0.4638, 0.9388, 0.8537], ["Y", 0.6689, 0.1396, 0.6683], ["Si", 0.1675, 0.3664, 0.8103], ["O", 0.5073, 0.9848, 0.9037], ["O", 0.7182, 0.2385, 0.9089], ["O", 0.3284, 0.6459, 0.6451], ["O", 0.4803, 0.9935, 0.9611], ["Y", 0.9675, 0.2809, 0.9336], ["O", 0.5741, 0.5374, 0.7021], ["Si", 0.219, 0.42, 0.8737], ["O", 0.1746, 0.7597, 0.9036], ["O", 0.2471, 0.2205, 0.7378], ["O", 0.0784, 0.1352, 0.6779], ["O", 0.9642, 0.9684, 0.7518], ["Si", 0.6494, 0.9227, 0.7111], ["O", 0.9634, 0.4775, 0.9579], ["Si", 0.0582, 0.9041, 0.7664], ["O", 0.5373, 0.5265, 0.6394], ["Y", 0.3378, 0.8078, 0.9326], ["O", 0.0302, 0.7702, 0.744], ["O", 0.7661, 0.9192, 0.8201], ["O", 0.7074, 0.3666, 0.6392], ["Y", 0.0372, 0.8195, 0.9249], ["O", 0.1203, 0.6679, 0.7009], ["O", 0.0729, 0.1943, 0.811], ["Si", 0.5069, 0.6616, 0.9497], ["O", 0.4998, 0.5207, 0.9615], ["Si", 0.8646, 0.8172, 0.8767], ["O", 0.717, 0.7264, 0.8584], ["O", 0.8946, 0.5149, 0.8062], ["Si", 0.6441, 0.7751, 0.8321], ["N", 0.314, 0.1827, 0.6456], ["O", 0.1488, 0.3204, 0.9596], ["O", 0.6503, 0.3904, 0.8672], ["Si", 0.7629, 0.3796, 0.8879], ["O", 0.2226, 0.1198, 0.8542], ["N", 0.1349, 0.4, 0.7206], ["Y", 0.5309, 0.3731, 0.6701], ["O", 0.8892, 0.3953, 0.8683], ["O", 0.5063, 0.4673, 0.7637], ["Si", 0.8601, 0.4867, 0.7726], ["Si", 0.0512, 0.3962, 0.7511], ["O", 0.4932, 0.0285, 0.6397], ["O", 0.984, 0.4937, 0.644], ["Si", 0.1186, 0.1014, 0.8806], ["Y", 0.0368, 0.1594, 0.7225], ["O", 0.4951, 0.6629, 0.916], ["O", 0.8235, 0.192, 0.8138], ["N", 0.7896, 0.0361, 0.9182], ["N", 0.1189, 0.2524, 0.8906], ["O", 0.9443, 0.8202, 0.6822], ["Y", 0.3355, 0.0096, 0.673], ["O", 0.9769, 0.934, 0.6339], ["O", 0.1785, 0.8268, 0.9593], ["O", 0.7226, 0.3228, 0.773], ["O", 0.5687, 0.3683, 0.8044], ["O", 0.3813, 0.4428, 0.8711], ["Y", 0.364, 0.4418, 0.7259], ["Y", 0.9271, 0.1855, 0.8506], ["Y", 0.7269, 0.3107, 0.822], ["O", 0.9364, 0.9586, 0.9577], ["O", 0.4835, 0.3346, 0.9138], ["O", 0.1565, 0.0474, 0.9099], ["N", 0.9964, 0.5184, 0.7507], ["Y", 0.5852, 0.549, 0.8953], ["Si", 0.5947, 0.3739, 0.7693], ["O", 0.7502, 0.5328, 0.7569], ["Y", 0.1642, 0.5242, 0.6782], ["O", 0.8311, 0.1387, 0.6409]]}, "structure_after_r2scan": {"lattice_angstrom": [[9.567, 5.524, 0.0], [-9.567, 5.524, 0.0], [0.0, 0.0, 46.672]], "sites_fractional": [["Ga", 0.0018, 0.4992, 0.6019], ["Ga", 0.1698, 0.8358, 0.6011], ["Ga", 0.0008, 0.9968, 0.5963], ["Ga", 0.1677, 0.3351, 0.6006], ["Ga", 0.3354, 0.6651, 0.6054], ["Ga", 0.3305, 0.1694, 0.6057], ["Ga", 0.5038, 0.5033, 0.6019], ["Ga", 0.669, 0.8344, 0.6013], ["Ga", 0.4996, 0.0029, 0.6021], ["Ga", 0.6683, 0.3332, 0.5994], ["Ga", 0.8346, 0.6663, 0.596], ["Ga", 0.8356, 0.1645, 0.602], ["N", 0.1691, 0.6668, 0.5897], ["N", 0.3318, 0.0038, 0.5883], ["N", 0.1672, 0.1678, 0.5872], ["N", 0.3361, 0.5025, 0.588], ["N", 0.4987, 0.8333, 0.589], ["N", 0.4999, 0.3326, 0.5885], ["N", 0.6694, 0.6687, 0.5863], ["N", 0.834, 0.9998, 0.5863], ["N", 0.6699, 0.1674, 0.5875], ["N", 0.8371, 0.4991, 0.5864], ["N", 0.0042, 0.83, 0.5849], ["N", 1.0, 0.3347, 0.5879], ["Ga", 0.1677, 0.6667, 0.5466], ["Ga", 0.3333, 0.0016, 0.5464], ["Ga", 0.1685, 0.168, 0.5456], ["Ga", 0.3341, 0.5013, 0.5463], ["Ga", 0.499, 0.833, 0.5467], ["Ga", 0.4989, 0.3327, 0.5464], ["Ga", 0.6659, 0.667, 0.545], ["Ga", 0.8324, 0.0, 0.5451], ["Ga", 0.667, 0.1662, 0.5458], ["Ga", 0.8341, 0.499, 0.5448], ["Ga", 0.0015, 0.833, 0.544], ["Ga", 0.9997, 0.3332, 0.5459], ["N", 0.0, 0.5, 0.5318], ["N", 0.1667, 0.8333, 0.5318], ["N", 0.0, 0.0, 0.5318], ["N", 0.1667, 0.3333, 0.5318], ["N", 0.3333, 0.6667, 0.5318], ["N", 0.3333, 0.1667, 0.5318], ["N", 0.5, 0.5, 0.5318], ["N", 0.6667, 0.8333, 0.5318], ["N", 0.5, 0.0, 0.5318], ["N", 0.6667, 0.3333, 0.5318], ["N", 0.8333, 0.6667, 0.5318], ["N", 0.8333, 0.1667, 0.5318], ["Ga", 0.0, 0.5, 0.4899], ["Ga", 0.1667, 0.8333, 0.4899], ["Ga", 0.0, 0.0, 0.4899], ["Ga", 0.1667, 0.3333, 0.4899], ["Ga", 0.3333, 0.6667, 0.4899], ["Ga", 0.3333, 0.1667, 0.4899], ["Ga", 0.5, 0.5, 0.4899], ["Ga", 0.6667, 0.8333, 0.4899], ["Ga", 0.5, 0.0, 0.4899], ["Ga", 0.6667, 0.3333, 0.4899], ["Ga", 0.8333, 0.6667, 0.4899], ["Ga", 0.8333, 0.1667, 0.4899], ["N", 0.1667, 0.6667, 0.4762], ["N", 0.3333, 1.0, 0.4762], ["N", 0.1667, 0.1667, 0.4762], ["N", 0.3333, 0.5, 0.4762], ["N", 0.5, 0.8333, 0.4762], ["N", 0.5, 0.3333, 0.4762], ["N", 0.6667, 0.6667, 0.4762], ["N", 0.8333, 1.0, 0.4762], ["N", 0.6667, 0.1667, 0.4762], ["N", 0.8333, 0.5, 0.4762], ["N", 0.0, 0.8333, 0.4762], ["N", 1.0, 0.3333, 0.4762], ["Ga", 0.1667, 0.6667, 0.4342], ["Ga", 0.3333, 1.0, 0.4342], ["Ga", 0.1667, 0.1667, 0.4342], ["Ga", 0.3333, 0.5, 0.4342], ["Ga", 0.5, 0.8333, 0.4342], ["Ga", 0.5, 0.3333, 0.4342], ["Ga", 0.6667, 0.6667, 0.4342], ["Ga", 0.8333, 1.0, 0.4342], ["Ga", 0.6667, 0.1667, 0.4342], ["Ga", 0.8333, 0.5, 0.4342], ["Ga", 0.0, 0.8333, 0.4342], ["Ga", 1.0, 0.3333, 0.4342], ["N", 0.0, 0.5, 0.4205], ["N", 0.1667, 0.8333, 0.4205], ["N", 0.0, 0.0, 0.4205], ["N", 0.1667, 0.3333, 0.4205], ["N", 0.3333, 0.6667, 0.4205], ["N", 0.3333, 0.1667, 0.4205], ["N", 0.5, 0.5, 0.4205], ["N", 0.6667, 0.8333, 0.4205], ["N", 0.5, 0.0, 0.4205], ["N", 0.6667, 0.3333, 0.4205], ["N", 0.8333, 0.6667, 0.4205], ["N", 0.8333, 0.1667, 0.4205], ["Ga", 0.0, 0.5, 0.3786], ["Ga", 0.1667, 0.8333, 0.3786], ["Ga", 0.0, 0.0, 0.3786], ["Ga", 0.1667, 0.3333, 0.3786], ["Ga", 0.3333, 0.6667, 0.3786], ["Ga", 0.3333, 0.1667, 0.3786], ["Ga", 0.5, 0.5, 0.3786], ["Ga", 0.6667, 0.8333, 0.3786], ["Ga", 0.5, 0.0, 0.3786], ["Ga", 0.6667, 0.3333, 0.3786], ["Ga", 0.8333, 0.6667, 0.3786], ["Ga", 0.8333, 0.1667, 0.3786], ["N", 0.1667, 0.6667, 0.3649], ["N", 0.3333, 1.0, 0.3649], ["N", 0.1667, 0.1667, 0.3649], ["N", 0.3333, 0.5, 0.3649], ["N", 0.5, 0.8333, 0.3649], ["N", 0.5, 0.3333, 0.3649], ["N", 0.6667, 0.6667, 0.3649], ["N", 0.8333, 1.0, 0.3649], ["N", 0.6667, 0.1667, 0.3649], ["N", 0.8333, 0.5, 0.3649], ["N", 0.0, 0.8333, 0.3649], ["N", 1.0, 0.3333, 0.3649], ["H", 0.3333, 1.0, 0.343], ["H", 0.1667, 0.1667, 0.343], ["H", 0.3333, 0.5, 0.343], ["H", 0.5, 0.8333, 0.343], ["H", 0.6667, 0.6667, 0.343], ["H", 0.6667, 0.1667, 0.343], ["H", 0.8333, 0.5, 0.343], ["H", 0.0, 0.8333, 0.343], ["H", 1.0, 0.3333, 0.343], ["Ga", 0.9984, 0.4973, 0.9994], ["Ga", 0.1682, 0.8352, 0.998], ["Ga", 0.9894, 0.9975, 0.9965], ["Ga", 0.1624, 0.3314, 0.9985], ["Ga", 0.3344, 0.6655, 0.003], ["Ga", 0.3287, 0.1628, 0.0004], ["Ga", 0.5, 0.5, 0.0004], ["Ga", 0.668, 0.8368, 0.0015], ["Ga", 0.4962, 0.9988, 0.0001], ["Ga", 0.6673, 0.3353, 0.0032], ["Ga", 0.8363, 0.6683, 0.0005], ["Ga", 0.8306, 0.1709, 0.0003], ["N", 0.1653, 0.6656, 0.0127], ["N", 0.3299, 0.9983, 0.0144], ["N", 0.1589, 0.162, 0.012], ["N", 0.3314, 0.4958, 0.0139], ["N", 0.5016, 0.8347, 0.0147], ["N", 0.4978, 0.3339, 0.0138], ["N", 0.6687, 0.6683, 0.0134], ["N", 0.8313, 0.0022, 0.0136], ["N", 0.6617, 0.1662, 0.0146], ["N", 0.8358, 0.5022, 0.0147], ["N", 0.0009, 0.8373, 0.0122], ["N", 0.0019, 0.3365, 0.0142], ["Ga", 0.1656, 0.6666, 0.0552], ["Ga", 0.3327, 0.9995, 0.0556], ["Ga", 0.1647, 0.1656, 0.0546], ["Ga", 0.3324, 0.4983, 0.0557], ["Ga", 0.5008, 0.8345, 0.0562], ["Ga", 0.4991, 0.3332, 0.0558], ["Ga", 0.6672, 0.6668, 0.0556], ["Ga", 0.834, 0.0008, 0.0554], ["Ga", 0.6659, 0.1659, 0.0559], ["Ga", 0.8345, 0.5007, 0.0562], ["Ga", 0.001, 0.8351, 0.0546], ["Ga", 0.0009, 0.3343, 0.0555], ["N", 0.0, 0.5, 0.0694], ["N", 0.1667, 0.8333, 0.0694], ["N", 0.0, 0.0, 0.0694], ["N", 0.1667, 0.3333, 0.0694], ["N", 0.3333, 0.6667, 0.0694], ["N", 0.3333, 0.1667, 0.0694], ["N", 0.5, 0.5, 0.0694], ["N", 0.6667, 0.8333, 0.0694], ["N", 0.5, 0.0, 0.0694], ["N", 0.6667, 0.3333, 0.0694], ["N", 0.8333, 0.6667, 0.0694], ["N", 0.8333, 0.1667, 0.0694], ["Ga", 0.0, 0.5, 0.1113], ["Ga", 0.1667, 0.8333, 0.1113], ["Ga", 0.0, 0.0, 0.1113], ["Ga", 0.1667, 0.3333, 0.1113], ["Ga", 0.3333, 0.6667, 0.1113], ["Ga", 0.3333, 0.1667, 0.1113], ["Ga", 0.5, 0.5, 0.1113], ["Ga", 0.6667, 0.8333, 0.1113], ["Ga", 0.5, 0.0, 0.1113], ["Ga", 0.6667, 0.3333, 0.1113], ["Ga", 0.8333, 0.6667, 0.1113], ["Ga", 0.8333, 0.1667, 0.1113], ["N", 0.1667, 0.6667, 0.125], ["N", 0.3333, 1.0, 0.125], ["N", 0.1667, 0.1667, 0.125], ["N", 0.3333, 0.5, 0.125], ["N", 0.5, 0.8333, 0.125], ["N", 0.5, 0.3333, 0.125], ["N", 0.6667, 0.6667, 0.125], ["N", 0.8333, 1.0, 0.125], ["N", 0.6667, 0.1667, 0.125], ["N", 0.8333, 0.5, 0.125], ["N", 0.0, 0.8333, 0.125], ["N", 1.0, 0.3333, 0.125], ["Ga", 0.1667, 0.6667, 0.1669], ["Ga", 0.3333, 1.0, 0.1669], ["Ga", 0.1667, 0.1667, 0.1669], ["Ga", 0.3333, 0.5, 0.1669], ["Ga", 0.5, 0.8333, 0.1669], ["Ga", 0.5, 0.3333, 0.1669], ["Ga", 0.6667, 0.6667, 0.1669], ["Ga", 0.8333, 1.0, 0.1669], ["Ga", 0.6667, 0.1667, 0.1669], ["Ga", 0.8333, 0.5, 0.1669], ["Ga", 0.0, 0.8333, 0.1669], ["Ga", 1.0, 0.3333, 0.1669], ["N", 0.0, 0.5, 0.1807], ["N", 0.1667, 0.8333, 0.1807], ["N", 0.0, 0.0, 0.1807], ["N", 0.1667, 0.3333, 0.1807], ["N", 0.3333, 0.6667, 0.1807], ["N", 0.3333, 0.1667, 0.1807], ["N", 0.5, 0.5, 0.1807], ["N", 0.6667, 0.8333, 0.1807], ["N", 0.5, 0.0, 0.1807], ["N", 0.6667, 0.3333, 0.1807], ["N", 0.8333, 0.6667, 0.1807], ["N", 0.8333, 0.1667, 0.1807], ["Ga", 0.0, 0.5, 0.2226], ["Ga", 0.1667, 0.8333, 0.2226], ["Ga", 0.0, 0.0, 0.2226], ["Ga", 0.1667, 0.3333, 0.2226], ["Ga", 0.3333, 0.6667, 0.2226], ["Ga", 0.3333, 0.1667, 0.2226], ["Ga", 0.5, 0.5, 0.2226], ["Ga", 0.6667, 0.8333, 0.2226], ["Ga", 0.5, 0.0, 0.2226], ["Ga", 0.6667, 0.3333, 0.2226], ["Ga", 0.8333, 0.6667, 0.2226], ["Ga", 0.8333, 0.1667, 0.2226], ["N", 0.1667, 0.6667, 0.2363], ["N", 0.3333, 1.0, 0.2363], ["N", 0.1667, 0.1667, 0.2363], ["N", 0.3333, 0.5, 0.2363], ["N", 0.5, 0.8333, 0.2363], ["N", 0.5, 0.3333, 0.2363], ["N", 0.6667, 0.6667, 0.2363], ["N", 0.8333, 1.0, 0.2363], ["N", 0.6667, 0.1667, 0.2363], ["N", 0.8333, 0.5, 0.2363], ["N", 0.0, 0.8333, 0.2363], ["N", 1.0, 0.3333, 0.2363], ["H", 0.3333, 1.0, 0.2582], ["H", 0.1667, 0.1667, 0.2582], ["H", 0.3333, 0.5, 0.2582], ["H", 0.5, 0.8333, 0.2582], ["H", 0.6667, 0.6667, 0.2582], ["H", 0.6667, 0.1667, 0.2582], ["H", 0.8333, 0.5, 0.2582], ["H", 0.0, 0.8333, 0.2582], ["H", 1.0, 0.3333, 0.2582], ["Y", 0.8545, 0.9837, 0.6658], ["O", 0.1398, 0.4451, 0.7836], ["O", 0.9542, 0.9804, 0.8682], ["O", 0.3447, 0.4465, 0.8099], ["Y", 0.7916, 0.6736, 0.7152], ["O", 0.5489, 0.9261, 0.6854], ["O", 0.4816, 0.254, 0.7509], ["O", 0.8541, 0.6473, 0.9609], ["O", 0.6899, 0.0939, 0.8654], ["O", 0.6581, 0.8168, 0.9591], ["Y", 0.519, 0.1828, 0.9382], ["Si", 0.8451, 0.5098, 0.653], ["N", 0.8074, 0.7929, 0.9122], ["N", 0.1368, 0.4321, 0.8447], ["Y", 0.0885, 0.6261, 0.8641], ["O", 0.1614, 0.4997, 0.8997], ["Si", 0.4008, 0.7422, 0.7408], ["O", 0.6795, 0.8323, 0.6401], ["Si", 0.2157, 0.2545, 0.6601], ["O", 0.8356, 0.1966, 0.9632], ["O", 0.7072, 0.8263, 0.7028], ["O", 0.3834, 0.6627, 0.7102], ["O", 0.3757, 0.6797, 0.9639], ["Si", 0.1044, 0.6873, 0.7356], ["O", 0.9915, 0.875, 0.7974], ["Si", 0.8278, 0.4971, 0.95], ["N", 0.2292, 0.0253, 0.7724], ["O", 0.2669, 0.7591, 0.7481], ["O", 0.5141, 0.797, 0.8453], ["O", 0.6843, 0.3662, 0.9629], ["Y", 0.5201, 0.6849, 0.6688], ["O", 0.5568, 0.8856, 0.7411], ["Si", 0.6749, 0.0745, 0.8999], ["O", 0.799, 0.5156, 0.685], ["Y", 0.1926, 0.9664, 0.8197], ["Y", 0.4294, 0.3038, 0.8426], ["O", 0.3411, 0.1725, 0.9616], ["O", 0.1608, 0.3376, 0.6396], ["O", 0.3202, 0.3776, 0.6826], ["Si", 0.4655, 0.5659, 0.7889], ["O", 0.876, 0.6615, 0.637], ["O", 0.5306, 0.2001, 0.6867], ["O", 0.2847, 0.0494, 0.7155], ["Si", 0.801, 0.9136, 0.9342], ["O", 0.9394, 0.2388, 0.757], ["O", 0.1475, 0.8434, 0.6424], ["Y", 0.8955, 0.0716, 0.7879], ["O", 0.9534, 0.741, 0.8744], ["O", 0.2321, 0.8135, 0.8401], ["O", 0.792, 0.0849, 0.7057], ["Si", 0.3147, 0.1364, 0.745], ["O", 0.4079, 0.6385, 0.7656], ["Si", 0.9947, 0.8203, 0.6509], ["O", 0.4511, 0.121, 0.8348], ["O", 0.597, 0.6814, 0.8065], ["Y", 0.2747, 0.2687, 0.9301], ["O", 0.8125, 0.5021, 0.9148], ["Y", 0.4464, 0.942, 0.855], ["Y", 0.6704, 0.1479, 0.6686], ["Si", 0.1689, 0.3833, 0.8127], ["O", 0.5022, 0.9932, 0.9045], ["O", 0.714, 0.2438, 0.909], ["O", 0.3293, 0.6522, 0.6451], ["O", 0.4797, 0.9949, 0.9615], ["Y", 0.9796, 0.2981, 0.9313], ["O", 0.5735, 0.5484, 0.7027], ["Si", 0.2011, 0.4138, 0.8765], ["O", 0.1799, 0.7664, 0.9019], ["O", 0.2433, 0.2366, 0.7405], ["O", 0.0754, 0.1426, 0.6777], ["O", 0.9646, 0.9801, 0.7497], ["Si", 0.6495, 0.9332, 0.7112], ["O", 0.9651, 0.4848, 0.9583], ["Si", 0.0565, 0.9169, 0.7652], ["O", 0.534, 0.5302, 0.6399], ["Y", 0.3363, 0.8105, 0.9325], ["O", 0.0267, 0.7787, 0.7444], ["O", 0.7754, 0.9426, 0.8242], ["O", 0.7066, 0.3729, 0.6393], ["Y", 0.0337, 0.8161, 0.9245], ["O", 0.1147, 0.6758, 0.7014], ["O", 0.0838, 0.2106, 0.8127], ["Si", 0.5061, 0.6709, 0.9497], ["O", 0.5049, 0.5315, 0.9606], ["Si", 0.8567, 0.8114, 0.8771], ["O", 0.7085, 0.7288, 0.8586], ["O", 0.892, 0.5251, 0.8073], ["Si", 0.6468, 0.7938, 0.8332], ["N", 0.3136, 0.1886, 0.6457], ["O", 0.1538, 0.3257, 0.9589], ["O", 0.6422, 0.396, 0.8686], ["Si", 0.7573, 0.3848, 0.8884], ["O", 0.2192, 0.124, 0.8547], ["N", 0.135, 0.4149, 0.722], ["Y", 0.5309, 0.3809, 0.6714], ["O", 0.8785, 0.3988, 0.8675], ["O", 0.5059, 0.4827, 0.7656], ["Si", 0.8571, 0.4971, 0.7737], ["Si", 0.0513, 0.4068, 0.753], ["O", 0.4942, 0.0393, 0.6396], ["O", 0.9826, 0.4986, 0.6443], ["Si", 0.1115, 0.097, 0.8807], ["Y", 0.0377, 0.1748, 0.7223], ["O", 0.4904, 0.6758, 0.9161], ["O", 0.8315, 0.205, 0.8137], ["N", 0.7858, 0.0386, 0.9161], ["N", 0.103, 0.242, 0.8906], ["O", 0.9428, 0.8248, 0.6823], ["Y", 0.3361, 0.0185, 0.6736], ["O", 0.9759, 0.9389, 0.6342], ["O", 0.1753, 0.8262, 0.959], ["O", 0.7191, 0.3335, 0.7741], ["O", 0.5653, 0.3771, 0.8059], ["O", 0.3655, 0.4404, 0.8757], ["Y", 0.3656, 0.4542, 0.7271], ["Y", 0.9105, 0.1716, 0.8513], ["Y", 0.7279, 0.3169, 0.8228], ["O", 0.9353, 0.9637, 0.957], ["O", 0.4833, 0.3383, 0.9152], ["O", 0.1544, 0.0437, 0.9095], ["N", 0.9925, 0.5269, 0.7516], ["Y", 0.5757, 0.5517, 0.8969], ["Si", 0.5922, 0.3869, 0.7707], ["O", 0.7481, 0.5444, 0.7581], ["Y", 0.1663, 0.5362, 0.6795], ["O", 0.8301, 0.1429, 0.6408]]}, "definitions": "The barrier for holes is the channel's valence edge less the insulator's, and that for electrons is the insulator's conduction edge less the channel's. By our own rule, the glass's valence edge passes over one filled level for every 20 anions, which in oxides usually puts it 0.2 to 0.7 eV under the highest, and with nitrogen can put it further. Its conduction edge passes over up to as many empty levels that are spread over fewer than ten atoms.", "run_times": ["r²SCAN and HSE06 on the channel's crystal (4 atoms): 11 s on 16 vCPUs (Intel Xeon).", "melt, quench and vibrations of the glass with PET-MAD, 6 runs (112 atoms): 2,660 to 3,033 s each on 4 vCPUs (AMD EPYC).", "r²SCAN relaxation of the glass in the DFT code, 6 runs (112 atoms): 192 to 630 s each on 16 vCPUs (AMD EPYC, Intel Xeon).", "levels of the glass in the DFT code, once with HSE06 and twice with dielectric-dependent PBE0, 6 runs (112 atoms): 183 to 418 s each on 16 vCPUs (AMD EPYC, Intel Xeon).", "melt and quench of the insulator on the channel with PET-MAD, 10 runs (294 atoms): 1,154 to 3,158 s each on 16 vCPUs (AMD EPYC, Intel Xeon).", "r²SCAN relaxation of the stack in the DFT code, 10 runs (384 atoms): 391 to 942 s each on 16 vCPUs (AMD EPYC, Intel Xeon)."]}